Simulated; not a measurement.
{"formula": "Sr6CaZr(BO3)6", "space_group": "R-3", "property": "vacancy", "of": {"defect": "O vacancy", "site": ["O", "18f", 0.0353, 0.8673, 0.1531], "charge": 0}, "method": {"name": "r²SCAN supercell, relaxed in a fixed cell", "program": "dft", "known_error": "In 25 pure metals the vacancy's energy was 0.3 eV from the measured one on average and up to 1.1 eV off, and O's in twelve oxides 0.8 eV and up to 1.9; no alloy or metallic compound was checked, and of magnetic compounds only two oxides, whose O vacancies were 0.3 and 0.9 eV too high."}, "notes": ["It is in a supercell of 128 atoms that repeats every 12.3 Å.", "In the compound the chemical potential of O is at most its element's, and wherever it is lower, the vacancy costs less by as much.", "Only the neutral defect was calculated, though in a crystal with a gap a charged one may cost less.", "An element's sites are numbered in the order in which the structure lists them.", "The remaining notes are on the crystal's structure and ground state.", "The gap in r²SCAN is typically 20 to 30% too narrow, by our tests."], "values": {"formation_energy_with_its_atom_put_in_its_element_eV": 6.53, "the_same_with_no_atom_moved_eV": 6.63, "element_as": "O₂ molecules", "change_of_net_moment_muB": 0.0}, "structure": {"cell": {"a": 12.298, "c": 9.349}, "sites": [["Sr", "18f", 0.0365, 0.4664, 0.3133], ["Ca", "3a", 0, 0, 0], ["Zr", "3b", 0, 0, 0.5], ["B", "18f", 0.0598, 0.1968, 0.2371], ["O", "18f", 0.006, 0.264, 0.1906], ["O", "18f", 0.0353, 0.8673, 0.1531], ["O", "18f", 0.0449, 0.1601, 0.3819]], "relaxed_in": "r²SCAN", "starting_structure": "a calculated one from the Materials Cloud three-dimensional crystals database, as copied in the data set Massive Atomic Diversity"}, "ground_state": {"method": "r²SCAN", "program": "dft", "energy_above_hull_meV_per_atom": 0, "magnetic_order": "none"}, "notes_on_the_results": {"notes": ["Of the sites that DFT relaxed, the cheapest is O2.", "Relaxing moves the nearest atom, B, by 0.13 Å inwards.", "The crystal's gap in r²SCAN is 4.86 eV, and the vacancy leaves 2.0 electrons in it, about 2.4 eV above the valence band.", "A learned potential (PET-OMat) gave DFT its first guesses, and found no other low minimum by pushing the atoms around this vacancy. Also relaxed: O1, 0.09 eV higher (its largest move is B's 0.14 Å and its highest filled level lies about 2.3 eV above the valence band); O3 from its first guess, 0.10 eV higher (its largest move is B's 0.31 Å, its shortest new contact is B–Zr at 2.84 Å and its highest filled level lies about 2.0 eV above the valence band); O3 from a pushed guess, 0.22 eV higher (its largest move is O's 1.09 Å, its shortest new contact is O–Zr at 2.30 Å and its highest filled level lies about 2.0 eV above the valence band)."]}, "run_times": {"this_property": ["The learned potential PET-OMat, relaxations of a supercell with a vacancy (127 atoms, 3 defect positions): 2.9 min on 16 vCPUs (AMD EPYC).", "r²SCAN relaxation in a fixed cell, 6 runs (4 k-points): from 37 s (128 atoms, 5 steps) to 54 s (127 atoms, 8 steps) on 16 vCPUs (AMD EPYC), summing to 4.9 min.", "r²SCAN single point, 17 runs: from 8 s (32 atoms, 4×4×4 k-mesh) to 91 s (127 atoms, 16 k-points) on 16 vCPUs (AMD EPYC), summing to 14 min.", "r²SCAN single point (32 atoms, 16 k-points): 12 s on 4 vCPUs (AMD EPYC).", "Together these used 5.8 vCPU-hours.", "Its runs, timed or not, include those on the perfect crystal, but not any shared ones behind its element's energy."]}}